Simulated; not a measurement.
{"formula": "Y3Pt3Al8", "space_group": "C2/m", "property": "orbital make-up of the electronic states", "method": {"name": "r²SCAN, with Löwdin's projections of the states", "program": "our DFT code", "known_error": "In our tests on 61 crystals, our DFT code and VASP agreed within 0.05 eV on a centre and 1 point on a share nine times in ten, but another choice of orbitals often changes a share by 10 to 60% of itself, and typically moves a centre by 0.1 eV, or by 0.3 for an early metal's d and 0.7 for a metal's p."}, "notes": ["Our DFT code projects the states on free atoms' orbitals, made orthogonal by Löwdin's method, and our own script averages over energy, so counts and shares are approximate.", "A shell's centre is the mean energy of the middle 80% of its filled states, over all its element's atoms, and its marks are the means around their 10% and 90% points. Its count includes its share of the bonds, so a formally empty shell has one too.", "Energies are from the Fermi level, and states are counted down to −12 eV, or −17 for Y 4d and Al 3p. A shell may have gaps between its marks, so its centre is a mean and needn't be a level. Weight in a distant band can pull a mark far out, and the centre too.", "Densities of states are of both spins, and are converged to about 5%, except beside narrow peaks and in dips. Those at the Fermi level are averaged over about 0.1 eV, so beside a steep edge they take in its tail.", "The rest of the states lies in shells that aren't named, such as most elements' outer s, or in no orbital, as between the atoms. Most metals' empty p shells aren't projected on, so their neighbours' counts and shares take in part of that weight.", "The d shell of Y is wide enough to take in part of the neighbours' states, so its weight in the filled states and at the Fermi level can be too high.", "These states are calculated without spin–orbit coupling, which would split Pt 5d."], "values": {"filled_shells": {"Y 4d": {"electrons_per_atom": 2.2, "centre_eV": -2.66, "lower_mark_eV": -6.4, "upper_mark_eV": -0.4}, "Pt 5d": {"electrons_per_atom": 9.0, "centre_eV": -4.13, "lower_mark_eV": -5.5, "upper_mark_eV": -2.5}, "Al 3p": {"electrons_per_atom": 2.2, "centre_eV": -3.52, "lower_mark_eV": -7.4, "upper_mark_eV": -0.8}}, "states_at_the_fermi_level_per_eV_per_atom": 0.31, "mean_states_per_eV_per_atom_in_ranges_from_the_fermi_level": {"−1.5 to 0 eV": 0.4, "−0.3 to 0 eV": 0.33, "0 to 0.3 eV": 0.35, "0 to 1.5 eV": 0.39}, "shares_at_the_fermi_level_percent": {"Al 3p": 39, "Y 4d": 36, "Pt 5d": 11, "the rest": 14}, "states_at_the_fermi_level_per_eV_per_atom_of_its_element": {"Y 4d": 0.52, "Pt 5d": 0.16, "Al 3p": 0.21}}, "structure": {"cell": {"a": 15.657, "b": 4.358, "c": 9.227, "beta": 125.8}, "sites": [["Y", "2a", 0, 0, 0], ["Y", "4i", 0.2866, 0, 0.293], ["Pt", "2c", 0, 0, 0.5], ["Pt", "4i", 0.353, 0, 0.9954], ["Al", "4i", 0.1348, 0, 0.4258], ["Al", "4i", 0.1524, 0, 0.8691], ["Al", "4i", 0.3479, 0, 0.7165], ["Al", "4i", 0.4948, 0, 0.3268]], "relaxed_in": "r²SCAN", "starting_structure": "a calculated one from the Alexandria database"}, "ground_state": {"method": "r²SCAN", "program": "our DFT code", "energy_above_hull_meV_per_atom": 64, "magnetic_order": "none"}, "notes_on_the_results": {"notes": ["Within 1.5 eV of the Fermi level the density of states, per eV and atom and averaged over about 0.1 eV, is highest (0.56) at +0.80 eV. Within 1.5 eV of the Fermi level it is lowest (0.27) at +0.55 eV."]}, "run_times": {"this_property": ["Our DFT code, r²SCAN single point with density of states (14 atoms, 9×9×9 k-mesh, 17×17×17 k-mesh for the density of states): 2.2 min on 16 vCPUs (AMD EPYC)."]}}